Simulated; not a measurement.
{"material": "amorphous SiO₂/largely crystalline HfO₂ with an oxide layer of 75% Ga and 25% Y", "family": "dipole layers between amorphous silica and largely crystalline hafnia", "design": {"dopant": "Ga", "codopant": "Y", "share": 25}, "added_cations_1e14_per_cm2": {"Ga": 5.44, "Y": 1.81}, "method": "Learned potentials made this structure. NEP89 quenched the two films, and PET-MAD relaxed them, and then, with every mass set to 25 u, melted the middle of the stack at 5000 K, held it at 3200 K for 4.5 ps, cooled it to 1400 K in 9 ps and then to 100 K, and relaxed it. r²SCAN at 500 eV (PAW, Γ point, dipole correction) then relaxed it for up to 12 steps, towards 0.12 eV/Å. Atoms tagged 0 stayed where the potentials put them, and those tagged 2 moved as one body. The undoped stacks' and crystalline oxides' values were calculated beforehand in the DFT code, with the same PAW files. A threshold shift is the vacuum step of a blank, which is the same stack with a layer of HfO₂, less this stack's.", "check_against_measurements": "This method missed its check: for six elements, differences between mean shifts were 0.32 V off, where 0.25 was allowed and predicting no change gives 0.44. That supports a large change's direction, and not its size. The other quantities are unchecked. No measured shift was compared for Ga. Measured with Y alone, in other stacks: −0.14 V for 0.1 nm of its oxide, and −0.22 V for 0.7 nm (Zheng et al., IEEE Transactions on Electron Devices, 2022).", "limits": "There is no silicon channel, gate metal or fixed charge, and the layer was put at the interface by hand. The potentials have no explicit long-range electrostatics. PET-MAD's energies favour large dipoles more than r²SCAN's do, so it probably exaggerates differences between layers. The slab's free faces can set its gap. The melt's height is fixed by an assumed volume for each oxide, which the added thickness mostly repeats.", "note": "This is one small glass. Its step scatters from glass to glass by 0.6 to 1.2 V, depending on the layer, so only the mean of many is a prediction. A state's shares are as the DFT code divides it among the atoms, and another division would give other shares.", "zero_of_the_shifts": "The blank only adds HfO₂ to HfO₂, which should shift nothing, yet its vacuum step lies 0.26 ± 0.05 V from that of the stack with no layer, for an unknown cause. So the zero of these shifts is unsure by about that much, and those from the blank were mostly more negative than the measured ones. This layer's mean shift is negative from the blank and positive from the stack with no layer, so the calculation doesn't show which way it moves a threshold.", "threshold_shift_of_all_cells_V": {"mean": -0.03, "standard_error": 0.063, "cells": 128, "mean_from_the_stack_with_no_layer": 0.234}, "r2SCAN": {"vacuum_step_hafnia_less_silica_eV": -0.805, "slab_gap_eV": 4.291, "highest_filled_state_shares": {"Si": 0.0, "O": 0.95, "Hf": 0.04, "Ga": 0.0, "Y": 0.0}, "lowest_empty_state_shares": {"Si": 0.03, "O": 0.59, "Hf": 0.18, "Ga": 0.17, "Y": 0.02}, "threshold_shift_V": -1.027, "largest_force_left_eV_per_angstrom": 0.082, "dopants": {"Ga": {"effective_coordination_number": 4.37, "oxygen_bond_angstrom": 1.877, "share_of_its_oxygens_on_Si": 0.33, "share_of_its_oxygens_on_Hf": 0.62}, "Y": {"effective_coordination_number": 4.33, "oxygen_bond_angstrom": 2.23, "share_of_its_oxygens_on_Si": 0.8, "share_of_its_oxygens_on_Hf": 0.3}}, "Si_O_Si_bridges": 41, "oxygens_on_one_Si": 14, "O_O_bonds": 0}, "structure_from_the_learned_potentials": {"cell_angstrom": [10.5, 10.5, 29.0], "elements": "Si O O O O Si O Si O O O O O O O O Si O O O O Si Si O Si Si Si Si O O O O O O O O O Si O O O Si Si O O O Si O Si Si Si Si O O Si O O O O O O O Si Si O O Si Si O Si O O Hf O O O Hf O O Hf O Hf Hf Hf O O O Hf Hf Hf O O O O O O O O O O O Hf O Hf Hf O O O Hf Hf O Hf O Hf O O O O O Hf Hf O O O O O Hf O O O O Hf Hf O Hf O O O O O O O Hf Hf O O O Ga O O Ga O O O O Y Y Ga Ga Ga Ga O O O", "tags": "11111001100110100000000001110111011111111100100110011011011010110000000121211111112121121212121212212222112111111121222221222111221221112222122211111111111111111111", "positions_angstrom": [[2.852, 0.748, 11.184], [5.721, 3.38, 10.837], [6.376, 0.625, 14.731], [5.117, 6.856, 14.896], [4.015, 10.269, 10.536], [8.188, 0.898, 6.894], [1.486, 5.811, 5.245], [6.252, 0.084, 13.24], [8.935, 6.765, 13.15], [5.612, 6.841, 7.242], [10.018, 4.666, 8.505], [8.314, 3.375, 10.159], [9.49, 4.171, 12.95], [2.063, 1.444, 7.865], [8.818, 9.159, 10.411], [3.98, 1.221, 5.917], [5.26, 0.381, 6.488], [0.76, 6.857, 7.561], [5.217, 0.581, 8.088], [10.128, 4.132, 5.998], [8.543, 2.496, 7.221], [6.962, 6.324, 8.04], [1.515, 7.2, 6.155], [6.756, 0.891, 6.082], [4.861, 9.972, 9.196], [1.967, 5.931, 11.435], [9.544, 2.322, 10.431], [5.782, 8.319, 14.755], [9.312, 0.175, 5.92], [5.331, 9.144, 13.338], [7.303, 5.133, 11.917], [1.579, 4.722, 12.462], [3.102, 7.544, 6.368], [1.275, 7.316, 12.062], [5.581, 1.198, 12.3], [3.507, 6.355, 11.486], [6.262, 9.418, 9.807], [0.46, 3.577, 12.711], [1.62, 0.36, 10.204], [10.203, 1.645, 9.103], [6.656, 5.426, 9.387], [4.908, 2.676, 12.068], [1.259, 4.335, 5.959], [4.125, 8.691, 8.503], [1.461, 5.68, 9.898], [7.865, 5.227, 7.175], [2.407, 1.551, 6.235], [10.166, 9.603, 12.63], [8.348, 5.283, 13.138], [0.943, 5.465, 8.382], [9.067, 4.085, 7.254], [7.75, 9.16, 9.2], [4.887, 3.563, 13.404], [0.387, 9.993, 7.784], [8.915, 10.098, 11.75], [6.044, 0.437, 18.152], [1.448, 0.438, 5.539], [8.929, 1.146, 11.332], [3.416, 2.236, 11.426], [7.754, 7.709, 8.473], [0.332, 2.856, 11.262], [8.077, 10.421, 8.239], [7.011, 4.322, 10.545], [0.174, 2.228, 15.467], [0.643, 8.482, 5.602], [5.111, 9.277, 6.163], [0.287, 9.986, 6.161], [4.492, 8.036, 7.046], [2.027, 2.975, 5.501], [0.948, 0.635, 8.786], [1.867, 4.512, 7.462], [0.792, 2.512, 13.927], [8.448, 9.747, 22.216], [1.044, 4.864, 18.633], [4.567, 9.74, 23.702], [2.764, 8.538, 14.254], [9.773, 1.014, 19.654], [3.953, 9.733, 20.023], [8.549, 1.156, 18.032], [2.395, 6.282, 18.225], [5.042, 9.19, 15.949], [4.859, 7.932, 19.63], [0.613, 0.985, 23.313], [2.092, 10.465, 14.55], [7.332, 0.998, 21.933], [5.945, 2.729, 19.549], [7.597, 4.903, 14.571], [5.864, 0.993, 23.327], [7.456, 6.278, 18.529], [3.205, 6.231, 22.222], [6.663, 8.205, 18.614], [1.758, 9.733, 23.741], [5.939, 6.186, 19.973], [4.567, 6.234, 23.704], [3.386, 6.296, 20.037], [1.759, 6.23, 23.741], [8.903, 9.165, 17.157], [7.012, 6.246, 23.754], [1.762, 2.732, 23.74], [8.767, 6.016, 19.977], [4.617, 4.49, 21.739], [0.615, 7.983, 23.318], [4.613, 0.988, 21.741], [0.614, 4.483, 23.316], [2.169, 2.945, 18.288], [1.232, 2.72, 16.591], [4.57, 2.742, 23.696], [3.613, 1.479, 17.85], [7.268, 2.725, 18.017], [0.455, 9.514, 17.17], [0.803, 7.507, 17.591], [4.613, 1.093, 19.554], [0.711, 10.456, 18.792], [9.9, 4.318, 19.631], [9.86, 0.997, 21.729], [3.429, 2.787, 20.08], [9.864, 7.992, 21.734], [4.617, 7.982, 21.744], [9.817, 9.746, 23.687], [5.864, 4.493, 23.329], [8.45, 6.246, 22.222], [0.066, 5.146, 15.327], [7.335, 7.994, 21.936], [7.013, 2.744, 23.749], [7.01, 9.744, 23.746], [8.354, 6.406, 16.684], [4.872, 4.496, 19.579], [3.872, 7.697, 17.923], [2.086, 0.983, 21.925], [9.818, 6.241, 23.695], [6.004, 2.675, 16.427], [8.448, 2.747, 22.218], [3.203, 9.734, 22.223], [8.477, 9.953, 20.056], [5.057, 0.859, 16.22], [7.35, 8.43, 14.748], [9.862, 4.495, 21.733], [2.09, 7.982, 21.932], [7.335, 4.5, 21.938], [2.086, 4.482, 21.927], [8.734, 4.213, 17.904], [9.82, 2.743, 23.689], [5.866, 7.99, 23.331], [3.203, 2.734, 22.218], [9.184, 2.776, 15.675], [7.563, 9.977, 12.581], [0.334, 0.551, 15.545], [10.347, 7.857, 13.075], [2.302, 9.546, 16.42], [6.239, 4.768, 17.937], [8.972, 4.63, 15.982], [2.632, 6.369, 16.106], [3.524, 4.512, 18.02], [0.638, 2.585, 19.568], [10.44, 8.086, 15.034], [5.497, 4.585, 15.151], [3.461, 8.338, 12.25], [7.628, 9.85, 18.389], [0.84, 6.629, 15.829], [8.674, 7.951, 15.785], [3.474, 8.077, 16.031], [2.506, 10.461, 12.536], [8.596, 2.779, 20.089], [3.534, 1.123, 15.003]]}, "structure_after_r2SCAN": {"cell_angstrom": [10.5, 10.5, 29.0], "elements": "Si O O O O Si O Si O O O O O O O O Si O O O O Si Si O Si Si Si Si O O O O O O O O O Si O O O Si Si O O O Si O Si Si Si Si O O Si O O O O O O O Si Si O O Si Si O Si O O Hf O O O Hf O O Hf O Hf Hf Hf O O O Hf Hf Hf O O O O O O O O O O O Hf O Hf Hf O O O Hf Hf O Hf O Hf O O O O O Hf Hf O O O O O Hf O O O O Hf Hf O Hf O O O O O O O Hf Hf O O O Ga O O Ga O O O O Y Y Ga Ga Ga Ga O O O", "tags": "11111001100110100000000001110111011111111100100110011011011010110000000121211111112121121212121212212222112111111121222221222111221221112222122211111111111111111111", "positions_angstrom": [[2.833, 0.763, 11.152], [5.696, 3.363, 10.752], [6.352, 0.669, 14.685], [5.05, 6.895, 14.781], [3.996, 10.282, 10.512], [8.188, 0.898, 6.894], [1.486, 5.811, 5.245], [6.226, 0.128, 13.195], [8.91, 6.775, 13.007], [5.612, 6.841, 7.242], [10.018, 4.666, 8.505], [8.294, 3.386, 10.107], [9.427, 4.164, 12.9], [2.063, 1.444, 7.865], [8.817, 9.184, 10.409], [3.98, 1.221, 5.917], [5.26, 0.381, 6.488], [0.76, 6.857, 7.561], [5.217, 0.581, 8.088], [10.128, 4.132, 5.998], [8.543, 2.496, 7.221], [6.962, 6.324, 8.04], [1.515, 7.2, 6.155], [6.756, 0.891, 6.082], [4.861, 9.972, 9.196], [1.937, 5.962, 11.426], [9.545, 2.359, 10.388], [5.733, 8.35, 14.675], [9.312, 0.175, 5.92], [5.305, 9.194, 13.266], [7.243, 5.12, 11.875], [1.525, 4.778, 12.471], [3.102, 7.544, 6.368], [1.24, 7.358, 12.002], [5.535, 1.227, 12.252], [3.478, 6.372, 11.484], [6.258, 9.417, 9.805], [0.416, 3.619, 12.671], [1.595, 0.338, 10.2], [10.212, 1.664, 9.073], [6.627, 5.427, 9.362], [4.866, 2.695, 11.986], [1.259, 4.335, 5.959], [4.125, 8.691, 8.503], [1.46, 5.683, 9.888], [7.865, 5.227, 7.175], [2.407, 1.551, 6.235], [10.152, 9.646, 12.627], [8.307, 5.302, 13.075], [0.943, 5.465, 8.382], [9.067, 4.085, 7.254], [7.748, 9.162, 9.201], [4.829, 3.601, 13.305], [0.387, 9.993, 7.784], [8.915, 10.145, 11.734], [5.979, 0.49, 18.079], [1.448, 0.438, 5.539], [8.965, 1.187, 11.311], [3.381, 2.261, 11.343], [7.754, 7.709, 8.473], [0.326, 2.934, 11.199], [8.077, 10.421, 8.239], [6.983, 4.314, 10.501], [0.11, 2.271, 15.406], [0.643, 8.482, 5.602], [5.111, 9.277, 6.163], [0.287, 9.986, 6.161], [4.492, 8.036, 7.046], [2.027, 2.975, 5.501], [0.948, 0.635, 8.786], [1.867, 4.512, 7.462], [0.742, 2.535, 13.867], [8.405, 9.822, 22.132], [0.998, 4.937, 18.57], [4.524, 9.815, 23.619], [2.706, 8.588, 14.195], [9.716, 1.083, 19.574], [3.894, 9.804, 19.942], [8.484, 1.215, 17.954], [2.36, 6.338, 18.151], [4.999, 9.228, 15.866], [4.806, 8.006, 19.551], [0.57, 1.061, 23.23], [2.026, 10.516, 14.496], [7.29, 1.073, 21.849], [5.881, 2.788, 19.468], [7.547, 4.959, 14.509], [5.822, 1.068, 23.243], [7.397, 6.356, 18.469], [3.162, 6.306, 22.138], [6.611, 8.28, 18.543], [1.715, 9.808, 23.657], [5.884, 6.261, 19.901], [4.524, 6.31, 23.62], [3.34, 6.37, 19.955], [1.717, 6.306, 23.657], [8.841, 9.231, 17.074], [6.97, 6.322, 23.671], [1.72, 2.807, 23.656], [8.714, 6.08, 19.898], [4.574, 4.566, 21.655], [0.572, 8.059, 23.234], [4.57, 1.063, 21.658], [0.572, 4.558, 23.233], [2.118, 3.02, 18.203], [1.175, 2.792, 16.509], [4.527, 2.818, 23.612], [3.554, 1.55, 17.763], [7.217, 2.79, 17.949], [0.392, 9.554, 17.114], [0.752, 7.557, 17.531], [4.545, 1.161, 19.466], [0.643, 10.5, 18.728], [9.85, 4.385, 19.55], [9.817, 1.073, 21.646], [3.365, 2.86, 19.994], [9.822, 8.067, 21.65], [4.575, 8.058, 21.66], [9.775, 9.822, 23.604], [5.821, 4.568, 23.245], [8.408, 6.322, 22.138], [0.003, 5.207, 15.242], [7.292, 8.07, 21.853], [6.97, 2.819, 23.665], [6.967, 9.819, 23.662], [8.312, 6.463, 16.629], [4.826, 4.565, 19.498], [3.835, 7.757, 17.84], [2.044, 1.058, 21.842], [9.776, 6.316, 23.611], [5.94, 2.734, 16.353], [8.406, 2.822, 22.134], [3.16, 9.809, 22.14], [8.417, 10.023, 19.98], [5.01, 0.907, 16.151], [7.3, 8.424, 14.653], [9.819, 4.57, 21.649], [2.048, 8.057, 21.848], [7.292, 4.575, 21.854], [2.044, 4.558, 21.843], [8.697, 4.261, 17.825], [9.778, 2.818, 23.606], [5.823, 8.066, 23.247], [3.16, 2.81, 22.135], [9.127, 2.83, 15.606], [7.548, 10.051, 12.54], [0.273, 0.602, 15.506], [10.315, 7.883, 13.027], [2.241, 9.597, 16.359], [6.202, 4.826, 17.888], [8.924, 4.685, 15.92], [2.578, 6.424, 16.036], [3.483, 4.578, 17.928], [0.572, 2.647, 19.458], [10.377, 8.119, 14.969], [5.425, 4.623, 15.043], [3.44, 8.358, 12.219], [7.577, 9.921, 18.312], [0.784, 6.676, 15.777], [8.616, 8.002, 15.722], [3.417, 8.135, 15.963], [2.49, 10.501, 12.507], [8.542, 2.849, 20.003], [3.487, 1.156, 14.935]]}, "run_times": ["melt and quench of 2 cells with the learned potential PET-MAD, 64 runs (164 atoms): 2,656 to 9,174 s each on 4 vCPUs (AMD EPYC, Intel Xeon).", "r²SCAN relaxation, 128 runs (164 atoms): 116 to 869 s each on 16 vCPUs (AMD EPYC, Intel Xeon).", "HSE06 single point, 4 runs (164 atoms): 796 to 1,583 s each on 16 vCPUs (Intel Xeon)."]}